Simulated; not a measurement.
{"formula": "Ca2ScOsO6", "space_group": "P2_1/c", "property": "lattice thermal conductivity", "of": {"temperature_K": 300}, "method": {"name": "the phonons' Boltzmann equation with three-phonon, four-phonon and isotope scattering but none by spins, and wave-like tunnelling between branches, on forces from r²SCAN", "program": "The DFT code, phono3py 4.13 and FourPhonon 1.3, with our own scripts for the force constants", "known_error": "In our test of r²SCAN near 300 K on 44 crystals that are bonded in three dimensions, it lay typically 13% above single crystals' measured values and 50% above polycrystals', and one in ten was off by a factor of 2. None of those was a metal or a magnet, or held hydrogen."}, "notes": ["The crystal is taken as perfectly ordered, and any mixing of its elements on one kind of site, as in a solid solution, would usually lower the conductivity, and greatly if their masses differ widely.", "The conductivity is a mean over directions, for the perfect lattice as it is at 0 K, whether or not that survives to this temperature.", "The force constants were fitted to the forces in 70 randomly displaced supercells, with Born charges found by perturbation theory with PBEsol+U, on the crystal as relaxed in that, with a U of 2.5 eV on Os.", "The forces are those of the antiferromagnetic state that was calculated, at 0 K. Heat that the spins carry is left out, and so is their scattering of phonons. That scattering would lower the lattice's part, above all where the spins are disordered. In our test at 300 K, MnF₂, MnO and MnTe, and NiO and Fe₂O₃ with a U, came out at 0.7 to 1.4 times their measured conductivities, but Cr₂O₃ at 3.4 times.", "The strongest bonds set the cubic forces' share, which says little of a loosely held atom.", "The carriers' medians are weighted by the heat that each mode carries, and that of the free path needn't be the product of the other two. These medians follow whichever modes still carry the heat, so more scattering can raise them.", "Branches are counted from the lowest at each wavevector.", "The phonons' mesh has 315 wavevectors, and a listed mode's share of the heat is that of all its equivalent wavevectors together. The modes nearest Γ also stand for the longer waves that the mesh misses, so their shares, and those of the lowest frequencies, depend on the mesh.", "Tunnelling between branches is in the conductivity, and is left out of the shares of the heat and of the medians.", "An element's sites are numbered in the order in which the structure lists them.", "The heat capacity and the diffusivity too are the vibrations' alone.", "Wavevectors q are in the reciprocal axes of the conventional cell.", "The values leave out spin–orbit coupling.", "The remaining notes are on the crystal's structure and ground state.", "With spin–orbit coupling a gap in r²SCAN is usually too narrow, so it needn't be nearer the real one than the gap without.", "The magnetic orders were compared without spin–orbit coupling, which is strong on Os, and can change which is lowest.", "r²SCAN can choose the wrong magnetic order, or give one to a crystal that really has none."], "caution": "The crystal's structure or ground state is in some doubt; see the notes after the results.", "values": {"conductivity_W_per_m_K": 6.7, "conductivity_by_axis_W_per_m_K": {"a": 6.4, "b": 6.4, "c": 6.9}, "principal_conductivities_W_per_m_K": [6.4, 6.4, 7.2], "isotopically_pure_conductivity_W_per_m_K": 6.7, "conductivity_in_100_nm_grains_W_per_m_K": 4.5, "conductivity_by_axis_within_one_100_nm_grain_W_per_m_K": {"a": 4.3, "b": 4.4, "c": 4.6}, "frequency_below_which_heat_is_carried_in_100_nm_grains_cm-1": {"50%": 87, "90%": 203}, "percent_of_heat_by_the_lowest_three_branches_in_100_nm_grains": 69, "lattice_thermal_diffusivity_mm2_per_s": 2.4, "isochoric_heat_capacity_MJ_per_m3_K": 2.72, "heat_carriers": {"median_free_path_nm": 40, "median_speed_km_per_s": 3.5, "median_lifetime_ps": 10, "percent_of_heat_capacity_that_carries_half_the_heat": 0.66}, "frequency_below_which_heat_is_carried_cm-1": {"50%": 79, "90%": 164}, "percent_of_heat_by_frequency_cm-1": {"0 to 50": 22, "50 to 75": 26, "75 to 100": 25, "100 to 125": 12, "125 to 150": 4, "150 to 175": 2, "175 to 200": 2, "200 to 225": 1, "225 to 250": 1, "over 250": 5}, "percent_of_heat_by_branch": {"1": 28, "2": 23, "3": 26, "4": 5, "5": 3, "6": 1, "7 to 60": 13}, "modes_that_carry_the_most_heat": [{"branch": 3, "at": "q = (1/9, 0, −1/5)", "equivalent_wavevectors": 2, "frequency_cm-1": 53, "speed_km_per_s": 6.5, "lifetime_ps": 24, "percent_of_heat": 3.0}, {"branch": 3, "at": "q = (0, 1/7, 1/5)", "equivalent_wavevectors": 4, "frequency_cm-1": 84, "speed_km_per_s": 6.5, "lifetime_ps": 13, "percent_of_heat": 3.0}, {"branch": 3, "at": "q = (0, 0, 1/5)", "equivalent_wavevectors": 2, "frequency_cm-1": 63, "speed_km_per_s": 7.0, "lifetime_ps": 20, "percent_of_heat": 3.0}, {"branch": 3, "at": "q = (1/9, 0, 0)", "equivalent_wavevectors": 2, "frequency_cm-1": 55, "speed_km_per_s": 6.4, "lifetime_ps": 23, "percent_of_heat": 2.9}, {"branch": 3, "at": "q = (0, 1/7, 0)", "equivalent_wavevectors": 2, "frequency_cm-1": 60, "speed_km_per_s": 6.8, "lifetime_ps": 17, "percent_of_heat": 2.8}, {"branch": 3, "at": "q = (1/9, 1/7, −1/5)", "equivalent_wavevectors": 4, "frequency_cm-1": 82, "speed_km_per_s": 6.5, "lifetime_ps": 11, "percent_of_heat": 2.6}, {"branch": 3, "at": "q = (1/9, 1/7, 0)", "equivalent_wavevectors": 4, "frequency_cm-1": 83, "speed_km_per_s": 6.3, "lifetime_ps": 10, "percent_of_heat": 2.4}, {"branch": 1, "at": "q = (1/9, 0, −1/5)", "equivalent_wavevectors": 2, "frequency_cm-1": 31, "speed_km_per_s": 3.9, "lifetime_ps": 53, "percent_of_heat": 2.4}], "heat_capacity_weighted_anharmonic_linewidth_percent_of_frequency": 1.9, "cubic_forces_at_classical_thermal_displacements_percent_of_harmonic": 15, "four_phonon_percent_of_heat_carrying_phonons_scattering": 7, "tunnelling_percent_of_conductivity": 7}, "structure": {"cell": {"a": 5.449, "b": 5.615, "c": 9.495, "beta": 124.85}, "sites": [["Ca", "4e", 0.2627, 0.0529, 0.7497], ["Sc", "2a", 0, 0, 0], ["Os", "2d", 0.5, 0, 0.5], ["O", "4e", 0.1652, 0.0299, 0.2581], ["O", "4e", 0.2573, 0.6963, 0.0476], ["O", "4e", 0.3579, 0.2118, 0.0501]], "relaxed_in": "r²SCAN", "starting_structure": "a calculated one from the Materials Project"}, "ground_state": {"method": "r²SCAN", "program": "dft", "energy_above_hull_meV_per_atom": 0, "magnetic_order": "antiferromagnetic"}, "notes_on_the_results": {"notes": ["The direction of the lowest principal value lies along b.", "The conductivity would be 8% higher without four-phonon scattering, and unchanged in the relaxation-time approximation.", "Our own correction for the longest sound waves, which phono3py's mesh samples poorly, gives 16% of the conductivity.", "The grains' walls are taken to scatter every phonon. The conductivity in grains includes 0.48 W/(m K) of tunnelling, which was calculated again with the walls' scattering added to the modes' widths. The values by axis within one grain include tunnelling.", "Tunnelling isn't calculated again for the mean values without four-phonon scattering and with one isotope of each element, but is held at 0.47 W/(m K).", "By the fitted force constants, the lowest optical mode at Γ is 102 cm⁻¹, moving the atoms mostly along a, with 59% of its kinetic energy on Os, 21% on O (11% on O2) and 14% on Ca; and the lowest mode of the waves that double the cell, at q = (0, 0, 1/2), is 72 cm⁻¹, moving the atoms mostly along a, with 50% of its kinetic energy on Os, 22% on O, 17% on Ca and 11% on Sc. A mode can be low because its atoms are heavy, so these shares needn't show which atom is held most loosely.", "A separate calculation of its harmonic spectrum, by frozen waves, found no imaginary mode at its own wavevectors.", "The remaining notes are on the crystal's structure and ground state.", "Without a U, the gap in r²SCAN of a compound with moments on an open d shell can be several times too narrow."]}, "run_times": {"this_property": ["Drawing of randomly displaced supercells: 2 s on 4 vCPUs (AMD EPYC).", "r²SCAN single point, 74 runs (spin-polarised): from 20 s (60 atoms, 12 k-points) to 91 s (100 atoms, 2×2×2 k-mesh) on 16 vCPUs, summing to 47 min.", "PBEsol+U single point (20 atoms, 36 k-points, spin-polarised): 16 s on 4 vCPUs (AMD EPYC).", "PBEsol+U single point, 2 runs (20 atoms, spin-polarised): 20 s (192 k-points) and 21 s (168 k-points) on 16 vCPUs (AMD EPYC).", "PBEsol+U relaxation (20 atoms, 72 k-points, spin-polarised, 5 steps): 17 s on 16 vCPUs (AMD EPYC).", "PBEsol+U single point with band energies, 2 runs (20 atoms, 168 k-points, spin-polarised): 21 s (bands at 33 k-points) and 46 s (bands at 280 k-points) on 16 vCPUs (AMD EPYC).", "PBEsol+U DFPT permittivity and Born charges with their ground state (20 atoms, 96 k-points, further k-points of its own for the field's response, spin-polarised): 2.0 min on 16 vCPUs (AMD EPYC).", "phono3py and FourPhonon, phonon Boltzmann transport with three-phonon scattering and randomly sampled four-phonon processes, after a fit of force constants to given forces (20 atoms, 315 three-phonon q-points): 7.6 min on 16 vCPUs (AMD EPYC).", "Together these used 16 vCPU-hours."]}}